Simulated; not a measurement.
{"formula": "Mn3Pd4Zn", "space_group": "I4/mmm", "property": "plasma frequency and Fermi velocity", "method": {"name": "r²SCAN", "program": "The DFT code and BoltzTraP2 26.3.1", "known_error": "In our tests on 28 metals, its plasma frequencies missed the measured ones by 13% in the median and were mostly too high, most of all in the magnets Fe and FeSn, at 1.7 and 2.6 times the measured."}, "notes": ["BoltzTraP2 interpolated the bands from 243 irreducible k-points. The sums over the Fermi surface are at 300 K, without spin–orbit coupling. The plasma frequency is Drude's, unscreened. All electrons are taken to have one mean free path λ, which isn't calculated. Correlations that make electrons heavier are left out.", "These are the figures of the magnetic order that is given, and can change much with that order.", "The remaining notes are on the crystal's structure and ground state.", "r²SCAN can give a metal moments that are too large, or that the real one lacks, and can choose the wrong order.", "r²SCAN's large moments on Mn made several metals' volumes over 5% too large in our tests."], "structure": {"cell": {"a": 4.056, "c": 14.152}, "sites": [["Mn", "2a", 0, 0, 0], ["Mn", "4e", 0, 0, 0.2507], ["Pd", "8g", 0, 0.5, 0.123], ["Zn", "2b", 0, 0, 0.5]], "relaxed_in": "r²SCAN", "starting_structure": "a calculated one from the Alexandria database"}, "values": {"plasma_frequency_eV": 2.7, "rms_fermi_velocity_1e5_m_per_s": 5.51, "resistivity_times_mean_free_path_1e-16_ohm_m2": 38.5, "lowest_plasma_frequency_eV": 1.99, "highest_plasma_frequency_eV": 3.0, "resistivity_times_mean_free_path_along_best_axis_1e-16_ohm_m2": 31.7, "resistivity_times_mean_free_path_along_worst_axis_1e-16_ohm_m2": 67.6}, "ground_state": {"method": "r²SCAN", "program": "dft", "energy_above_hull_meV_per_atom": 5, "magnetic_order": "antiferromagnetic"}, "notes_on_the_results": {"notes": ["The plasma frequency is 3.00 eV in the ab plane and 1.99 along c, with a root mean square of 2.70. On their own k-mesh, these sums have 0.13 states per eV and atom at the Fermi level.", "The resistivity times λ is 31.7 × 10⁻¹⁶ Ω m² in the ab plane and 67.6 along c, with a harmonic mean of 38.5."]}, "run_times": {"this_property": ["r²SCAN single point with band energies, 5 runs (16 atoms, 392 k-points, spin-polarised): from 24 s (bands at 45 k-points) to 81 s (bands at 320 k-points) on 16 vCPUs (AMD EPYC), summing to 4.5 min.", "BoltzTraP2, band interpolation and Boltzmann transport, 3 runs (16 atoms, 18 bands): from 9 s (45 irreducible k-points) to 12 s (243 irreducible k-points) on 4 vCPUs (AMD EPYC), summing to 31 s.", "Together these used 74 vCPU-minutes."]}}